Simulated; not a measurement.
{"formula": "C15H16N2OS", "space_group": "P2_1", "property": "spin–orbit splittings at the band edges", "method": {"name": "r²SCAN with spin–orbit coupling", "program": "dft", "known_error": "In our tests on 11 semiconductors with no atom heavier than tellurium, r²SCAN's split-off energies were typically 5% under the measured ones (in Carrier and Wei, arXiv:cond-mat/0403409), while its gaps are usually too narrow, and its spin splittings have had only one test against measurement (Sakano et al., arXiv:1205.3005)."}, "notes": ["The bands, and so the gap, were made self-consistent with spin–orbit coupling, with no atom moved.", "Coordinates of k are in the reciprocal axes of the conventional cell.", "The remaining notes are on the crystal's structure and ground state.", "In a crystal of molecules, the gap in r²SCAN+rVV10 was typically 35 to 45% narrower than by G₀W₀ in our tests."], "structure": {"cell": {"a": 5.2, "b": 10.934, "c": 11.374, "beta": 89.85}, "sites": [["C", "2a", 0.024, 0, 0.3827], ["C", "2a", 0.0612, 0.0729, 0.1496], ["C", "2a", 0.1358, 0.4936, 0.8171], ["C", "2a", 0.117, 0.6908, 0.1893], ["C", "2a", 0.1552, 0.4594, 0.6991], ["C", "2a", 0.1608, 0.8944, 0.7688], ["C", "2a", 0.2242, 0.0764, 0.3479], ["C", "2a", 0.2396, 0.1141, 0.2315], ["C", "2a", 0.1983, 0.8061, 0.6642], ["C", "2a", 0.3176, 0.4402, 0.9064], ["C", "2a", 0.3341, 0.6338, 0.2545], ["C", "2a", 0.379, 0.6841, 0.375], ["C", "2a", 0.4145, 0.8925, 0.6278], ["C", "2a", 0.4716, 0.4803, 0.0965], ["C", "2a", 0.4805, 0.5414, 0.2129], ["H", "2a", -0.0309, 0.9316, 0.7829], ["H", "2a", -0.0034, 0.4722, 0.5263], ["H", "2a", 0.0647, 0.64, 0.1109], ["H", "2a", 0.0765, 0.101, 0.0585], ["H", "2a", 0.0349, 0.803, 0.6044], ["H", "2a", -0.0487, 0.6999, 0.2482], ["H", "2a", 0.168, 0.7842, 0.1632], ["H", "2a", 0.2576, 0.3454, 0.9257], ["H", "2a", 0.2592, 0.7134, 0.6851], ["H", "2a", 0.3355, 0.7818, 0.3769], ["H", "2a", 0.3104, 0.4002, 0.6703], ["H", "2a", 0.3655, 0.1071, 0.4113], ["H", "2a", 0.2516, 0.64, 0.4391], ["H", "2a", 0.3928, 0.1742, 0.2023], ["H", "2a", 0.4238, 0.1699, 0.5956], ["H", "2a", 0.5118, 0.4334, 0.8684], ["O", "2a", 0.4069, 0.3922, 0.4396], ["N", "2a", 0.3212, 0.5098, 0.0139], ["N", "2a", 0.3445, 0.979, 0.7136], ["S", "2a", 0.3049, 0.8542, 0.9099]], "relaxed_in": "r²SCAN+rVV10", "starting_structure": "a measured one from the Crystallography Open Database"}, "values": {"r²SCAN_gap_without_the_coupling_eV": 3.39, "r²SCAN_gap_with_the_coupling_eV": 3.39, "valence_top_at": "near k = (0.33, 0, 0.08)", "conduction_bottom_at": "zone-boundary point k = (0.5, 0, 0)", "valence_spin_splitting_meV": 1, "conduction_spin_splitting_meV": 0, "conduction_spin_splitting_coefficient_α_eV_Å": "under 0.05"}, "ground_state": {"method": "r²SCAN+rVV10", "program": "dft", "energy_above_hull_meV_per_atom": 216, "magnetic_order": "none"}, "notes_on_the_results": {"notes": ["Without the coupling, neither edge is a threefold level that lies clear of the other bands, so no split-off energy is given.", "Spins at the valence edge: the band's two branches lie 1.5 meV apart. The edge is a valley away from the k-points at which time reversal makes them meet, so it has no linear coefficient.", "Spins at the conduction edge: the band's two branches lie within 1 meV of each other. Near the zone-boundary point k = (0.5, 0, 0) they have no splitting that is linear in k, or one with a coefficient under 0.05 eV Å.", "The remaining notes are on the crystal's structure and ground state.", "Its volume ends 10% smaller than in the measured structure from which it began. The calculation leaves out thermal and zero-point expansion."]}, "run_times": {"this_property": ["r²SCAN single point, 2 runs (70 atoms): 11 s (16 k-points) and 29 s (72 k-points) on 16 vCPUs (Intel Xeon).", "r²SCAN single point with band energies, 2 runs (70 atoms, 16 k-points): 36 s (bands at 22 k-points) and 50 s (bands at 66 k-points) on 16 vCPUs (Intel Xeon).", "r²SCAN+SOC single point with band energies (70 atoms, 16 k-points, with a search for the band edges over many further k-points): 5.7 min on 16 vCPUs (Intel Xeon).", "Together these used 2.1 vCPU-hours."]}}